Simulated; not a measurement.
{"formula": "CoIrAl2", "space_group": "P4/mmm", "property": "orbital make-up of the electronic states", "method": {"name": "r²SCAN, with Löwdin's projections of the states", "program": "our DFT code", "known_error": "In our tests on 61 crystals, our DFT code and VASP agreed within 0.05 eV on a centre and 1 point on a share nine times in ten, but another choice of orbitals often changes a share by 10 to 60% of itself, and typically moves a centre by 0.1 eV, or by 0.3 for an early metal's d and 0.7 for a metal's p."}, "notes": ["Our DFT code projects the states on free atoms' orbitals, made orthogonal by Löwdin's method, and our own script averages over energy, so counts and shares are approximate.", "A shell's centre is the mean energy of the middle 80% of its filled states, over all its element's atoms, and its marks are the means around their 10% and 90% points. Its count includes its share of the bonds, so a formally empty shell has one too.", "Energies are from the Fermi level, and states are counted down to −12 eV, or −17 for Al 3p. A shell may have gaps between its marks, so its centre is a mean and needn't be a level. Weight in a distant band can pull a mark far out, and the centre too.", "Densities of states are of both spins, and are converged to about 5%, except beside narrow peaks and in dips. Those at the Fermi level are averaged over about 0.1 eV, so beside a steep edge they take in its tail.", "The rest of the states lies in shells that aren't named, such as most elements' outer s, or in no orbital, as between the atoms. Most metals' empty p shells aren't projected on, so their neighbours' counts and shares take in part of that weight.", "These states are calculated without spin–orbit coupling, which would split Ir 5d.", "The remaining notes are on the crystal's structure and ground state.", "r²SCAN puts the magnetic metals Cr, Fe and Co too low in energy beside many of their compounds, so one that has been made can seem unstable, most of all where that element is among its competing phases.", "r²SCAN can give a metal moments that are too large, or that the real one lacks, and can choose the wrong order."], "structure": {"cell": {"a": 4.169, "c": 2.911}, "sites": [["Co", "1a", 0, 0, 0], ["Ir", "1c", 0.5, 0.5, 0], ["Al", "2e", 0, 0.5, 0.5]], "relaxed_in": "r²SCAN", "starting_structure": "a calculated one from the Open Quantum Materials Database"}, "values": {"filled_shells": {"Co 3d": {"electrons_per_atom": 8.0, "centre_eV": -2.0, "lower_mark_eV": -3.9, "upper_mark_eV": -1.0}, "Ir 5d": {"electrons_per_atom": 8.2, "centre_eV": -3.83, "lower_mark_eV": -6.4, "upper_mark_eV": -1.6}, "Al 3p": {"electrons_per_atom": 2.2, "centre_eV": -4.8, "lower_mark_eV": -8.7, "upper_mark_eV": -1.5}}, "states_at_the_fermi_level_per_eV_per_atom": 0.16, "mean_states_per_eV_per_atom_in_ranges_from_the_fermi_level": {"−1.5 to 0 eV": 0.69, "−0.3 to 0 eV": 0.17, "0 to 0.3 eV": 0.19, "0 to 1.5 eV": 0.38}, "shares_at_the_fermi_level_percent": {"Co 3d": 36, "Al 3p": 25, "Ir 5d": 23, "the rest": 16}, "states_at_the_fermi_level_per_eV_per_atom_of_its_element": {"Co 3d": 0.24, "Ir 5d": 0.15, "Al 3p": 0.08}}, "ground_state": {"method": "r²SCAN", "program": "our DFT code", "energy_above_hull_meV_per_atom": 31, "magnetic_order": "antiferromagnetic"}, "notes_on_the_results": {"notes": ["Within 1.5 eV of the Fermi level the density of states, per eV and atom and averaged over about 0.1 eV, is highest (1.76) at −1.15 eV. It stays above half of that from −2.98 to −0.98 eV, which reaches beyond those 1.5 eV. Within 1.5 eV of the Fermi level it is lowest (0.16) at the Fermi level.", "The remaining notes are on the crystal's structure and ground state.", "The crystal lies 31 meV per atom above another structure of this formula, one from the Materials Project in space group Fm-3m."]}, "run_times": {"this_property": ["Our DFT code, r²SCAN single point with density of states (8 atoms, 9×9×9 k-mesh, 16×16×16 k-mesh for the density of states, spin-polarised): 45 s on 16 vCPUs (Intel Xeon)."]}}